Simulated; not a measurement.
{"formula": "Rb2PbHBr5", "space_group": "Cmc2_1", "property": "orbital make-up of the electronic states", "method": {"name": "r²SCAN+rVV10, with Löwdin's projections of the states", "program": "our DFT code", "known_error": "In our tests on 61 crystals, our DFT code and VASP agreed within 0.05 eV on a centre and 1 point on a share nine times in ten, but another choice of orbitals often changes a share by 10 to 60% of itself, and typically moves a centre by 0.1 eV, or by 0.3 for an early metal's d and 0.7 for a metal's p."}, "notes": ["Our DFT code projects the states on free atoms' orbitals, made orthogonal by Löwdin's method, and our own script averages over energy, so counts and shares are approximate.", "A shell's centre is the mean energy of the middle 80% of its filled states, over all its element's atoms, and its marks are the means around their 10% and 90% points. Its count includes its share of the bonds, so a formally empty shell has one too.", "Energies are from the valence-band top, and states are counted down to −12 eV, or −17 for Rb 4p, Pb 6s, Pb 6p and Br 4p. A shell may have gaps between its marks, so its centre is a mean and needn't be a level. Weight in a distant band can pull a mark far out, and the centre too.", "The shares of the highest filled and the lowest empty state are means over any states that are degenerate with them. Those within 0.3 eV can differ, since a flatter band nearby can outweigh that state.", "The rest of the states lies in shells that aren't named, such as most elements' outer s, or in no orbital, as between the atoms. Most metals' empty p shells aren't projected on, so their neighbours' counts and shares take in part of that weight.", "These states are calculated without spin–orbit coupling, which would split Br 4p, Pb 6p and Rb 4p.", "The remaining notes are on the crystal's structure and ground state.", "Without spin–orbit coupling, the gap in r²SCAN+rVV10 of a halide of Tl or Pb is typically about 10% too narrow.", "With spin–orbit coupling a gap in r²SCAN+rVV10 is usually too narrow, so it needn't be nearer the real one than the gap without."], "values": {"filled_shells": {"Rb 4p": {"electrons_per_atom": 6.0, "centre_eV": -9.56, "lower_mark_eV": -9.6, "upper_mark_eV": -9.5}, "Pb 6s": {"electrons_per_atom": 2.0, "centre_eV": -6.36, "lower_mark_eV": -7.5, "upper_mark_eV": -0.5}, "Pb 6p": {"electrons_per_atom": 1.4, "centre_eV": null, "lower_mark_eV": null, "upper_mark_eV": -1.8}, "H 1s": {"electrons_per_atom": 0.5, "centre_eV": -5.82, "lower_mark_eV": -5.8, "upper_mark_eV": -5.6}, "Br 4p": {"electrons_per_atom": 5.5, "centre_eV": -1.59, "lower_mark_eV": -3.6, "upper_mark_eV": -0.6}}, "shares_within_0.3_eV_of_the_valence_band_top_percent": {"Br 4p": 84, "Pb 6s": 15, "the rest": 1}, "shares_within_0.3_eV_of_the_conduction_band_bottom_percent": {"Pb 6p": 76, "Br 4p": 10, "the rest": 14}, "shares_of_the_highest_filled_state_percent": {"Br 4p": 84, "Pb 6s": 15, "the rest": 1}, "shares_of_the_lowest_empty_state_percent": {"Pb 6p": 75, "Br 4p": 8, "the rest": 17}}, "structure": {"cell": {"a": 4.593, "b": 19.15, "c": 13.318}, "sites": [["Rb", "4a", 0, 0.1241, 0], ["Rb", "4a", 0, 0.1325, 0.3418], ["Pb", "4a", 0, 0.1747, 0.6695], ["H", "4a", 0, 0.4801, 0.3089], ["Br", "4a", 0, 0.0205, 0.6731], ["Br", "4a", 0, 0.3104, 0.0176], ["Br", "4a", 0, 0.3142, 0.3234], ["Br", "4a", 0, 0.3328, 0.6697], ["Br", "4a", 0, 0.4961, 0.9118]], "relaxed_in": "r²SCAN+rVV10", "starting_structure": "a calculated one from the Alexandria database"}, "ground_state": {"method": "r²SCAN+rVV10", "program": "our DFT code", "energy_above_hull_meV_per_atom": 32, "magnetic_order": "none"}, "notes_on_the_results": {"notes": ["Part of Pb 6p lies far down, among the s bands, which pull its lower mark down to −13.6 eV, and can pull its centre too, which comes out at −3.45 eV, so neither is given as a value.", "The highest energy at which Rb 4p holds most of the states is −9.45 eV, and the next band begins 2.30 eV above that."]}, "run_times": {"this_property": ["Our DFT code, r²SCAN+rVV10 single point with density of states (18 atoms, 108 k-points, 845-point k-mesh for the density of states): 2.4 min on 16 vCPUs (Intel Xeon)."]}}